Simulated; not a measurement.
{"material": "Fm-3m LaTe(100) on Fm-3m TiN(100)", "family": "joints between two conductors", "design": {"substrate": "TiN", "film": "LaTe", "fit": 1}, "method": "One abrupt interface between two stoichiometric slabs in vacuum, at 0 K, with the film strained to the substrate. Indices are on the axes of each space group's standard setting. Each crystal was relaxed beforehand in r²SCAN+rVV10 in VASP. The learned potential PET-MAD ranked its faces and endings, and with D3 chose the arrangement, and but for magnetic metals and some other magnets set the film's thinning and inner displacements and each slab's far face, which DFT holds as they are. r²SCAN+rVV10 in our DFT code (PAW, 480 eV, dipole correction) relaxed up to 6 Å on each side of the interface, and the same atoms of each slab alone, for up to three pairs of endings. The values are those of the pair with the highest work of separation less the cost of its two cuts, which is the potential's less what the bare slabs gain in DFT.", "check_against_measurements": {"summary": "The works were compared with published values for 30 pairs. The 6 pairs of solid elements, whose values rest on estimated surface energies, were 0.27 J/m² off (root mean square), but the 24 of a metal on a carbide, nitride or boride, mostly measured as liquid drops and then raised by 28% (the median by which the solid metals' calculated surface energies exceed their liquids' measured surface tensions), were 1.3 J/m² too high on average, and their differences hardly beat predicting none (1.15 against 1.26 J/m²). The work functions of 41 faces, nearly all of elements, were 0.31 eV off, and 0.11 eV too low on average. Works between other compounds, and the distance, are unchecked. About a fifth of the library was added after this comparison: most of its magnets, ordered alloys and semimetals, every crystal of over 24 atoms, and those with Pr, Nd or a noble gas.", "properties": {"work of separation": {"bar": "missed, with an error in a change of 1.18 J/m², against a bar of 0.45 and 1.44 for predicting no change", "least_change_taken_as_resolved": "1.45 J/m²"}, "contact potential": {"bar": "missed, with an error in a change of 0.41 eV, against a bar of 0.30 and 0.82 for predicting no change", "least_change_taken_as_resolved": "0.45 eV"}}}, "warnings": ["Nothing tests how far the two crystals would react in time, or whether this interface could be grown. Other faces, endings or oxygen contents can give very different values."], "substrate": {"formula": "TiN", "space_group": "Fm-3m", "lattice_lengths_A": [4.233, 4.233, 4.233], "face": "(100)", "cells_in_the_ending": 1, "outer_planes_before_relaxing": "TiN, TiN at 2.1 Å", "on_the_relaxed_bare_face": "each element's outermost atom lies at a depth of 0.0 Å for N and 0.2 Å for Ti", "bare_work_function_eV": 2.81}, "film": {"formula": "LaTe", "space_group": "Fm-3m", "lattice_lengths_A": [6.466, 6.466, 6.466], "face": "(100)", "cells_in_the_ending": 1, "outer_planes_before_relaxing": "LaTe, LaTe at 3.2 Å", "on_the_relaxed_bare_face": "each element's outermost atom lies at a depth of 0.0 Å for Te and 0.5 Å for La", "note": "The lattice lengths are the unstrained crystal's, and the bare levels the strained film's.", "bare_work_function_eV": 2.97}, "fit": "4 cells of LaTe(100) on 9 of TiN(100), with [01-1] along [011], in 80.6 Å² and 140 atoms; the film is strained by −1.8% and −1.8% in the plane and +0.7% along its normal", "values": {"work_of_separation_J_per_m2": 0.82, "shortest_distance_across_A": 2.55, "contact_potential_eV": 0.16}, "standard_errors": {}, "definitions": {"work_of_separation_J_per_m2": "The energy to part the interface into two relaxed slabs, with the film still strained.", "shortest_distance_across_A": "The shortest distance between an atom of the substrate and one of the film.", "contact_potential_eV": "The film's work function less the substrate's, on the bare faces that join."}, "search": ["the learned potential PET-MAD, with D3's dispersion, relaxed 32 placings, and has a work of separation of 0.85 J/m² for this one", "TiN ends, before relaxing and in one cell of its face, in TiN, TiN at 2.1 Å", "LaTe ends, before relaxing and in one cell of its face, in LaTe, LaTe at 3.2 Å"], "other_endings": [], "bonding": "shortest distance across 2.55 Å (La–N, the film's atom first); contacts within 1.17 times their covalent radii and 0.7 Å of both atoms' shortest: La–N 7.4 per nm² at 2.55–2.97 Å, La–Ti 7.4 per nm² at 3.01–3.47 Å, Te–Ti 2.5 per nm² at 3.20 Å", "structure": {"cell_A": [[8.979, 0.0, 0.0], [0.0, 8.979, 0.0], [0.0, 0.0, 38.4]], "symbols": "Ti N Ti N Ti N Ti N Ti N Ti N Ti N Ti N Ti N Ti N Ti N Ti N Ti N Ti N Ti N Ti N Ti N Ti N Ti N Ti N Ti N Ti N Ti N Ti N Ti N Ti N Ti N Ti N Ti N Ti N Ti N Ti N Ti N Ti N Ti N Ti N Ti N Ti N Ti N Ti N Ti N Ti N Ti N Ti N Ti N Ti N Ti N Ti N Ti N Ti N Ti N Ti N Ti N Ti N La Te La Te La Te La Te La Te La Te La Te La Te La Te La Te La Te La Te La Te La Te La Te La Te", "substrate_atoms": 108, "positions_from_the_learned_potential_A": [[1.5, 1.49, 7.59], [0.0, 8.98, 7.41], [8.98, 8.98, 9.59], [1.5, 1.49, 9.57], [1.49, 1.5, 11.67], [8.98, 8.98, 11.7], [0.0, 8.97, 13.82], [1.5, 1.49, 13.78], [1.52, 1.48, 15.92], [0.01, 8.97, 15.9], [8.95, 0.06, 17.88], [1.45, 1.55, 18.12], [1.5, 4.49, 7.59], [0.0, 2.99, 7.41], [8.98, 2.99, 9.59], [1.5, 4.49, 9.57], [1.49, 4.49, 11.67], [8.98, 2.99, 11.7], [8.98, 2.99, 13.78], [1.5, 4.49, 13.78], [1.52, 4.51, 15.91], [0.01, 2.99, 15.82], [8.93, 2.99, 17.74], [1.45, 4.44, 18.12], [1.5, 7.48, 7.59], [0.0, 5.99, 7.41], [8.98, 5.98, 9.59], [1.5, 7.48, 9.57], [1.49, 7.48, 11.67], [8.98, 5.98, 11.7], [0.0, 5.99, 13.82], [1.51, 7.48, 13.82], [1.52, 7.49, 16.03], [0.01, 5.99, 15.9], [8.95, 5.93, 17.88], [1.45, 7.48, 18.24], [4.49, 1.49, 7.59], [2.99, 8.98, 7.41], [2.99, 8.98, 9.59], [4.49, 1.49, 9.57], [4.49, 1.5, 11.67], [2.99, 8.98, 11.7], [2.99, 8.98, 13.85], [4.49, 1.49, 13.79], [4.46, 1.48, 15.93], [2.99, 8.97, 15.99], [2.99, 0.05, 18.07], [4.53, 1.55, 18.14], [4.49, 4.49, 7.59], [2.99, 2.99, 7.41], [2.99, 2.99, 9.59], [4.49, 4.49, 9.57], [4.49, 4.49, 11.67], [2.99, 2.99, 11.7], [2.99, 2.99, 13.82], [4.49, 4.49, 13.79], [4.46, 4.51, 15.93], [3.0, 2.99, 15.89], [2.98, 2.99, 17.89], [4.53, 4.43, 18.14], [4.49, 7.48, 7.59], [2.99, 5.99, 7.41], [2.99, 5.98, 9.59], [4.49, 7.48, 9.57], [4.49, 7.48, 11.67], [2.99, 5.98, 11.7], [2.99, 5.99, 13.85], [4.48, 7.48, 13.83], [4.46, 7.49, 16.05], [2.99, 5.99, 15.99], [2.98, 5.94, 18.07], [4.53, 7.48, 18.27], [7.48, 1.49, 7.59], [5.99, 8.98, 7.41], [5.98, 8.98, 9.59], [7.48, 1.49, 9.57], [7.48, 1.5, 11.67], [5.99, 8.98, 11.7], [5.98, 8.97, 13.83], [7.48, 1.49, 13.74], [7.48, 1.47, 15.82], [5.97, 8.97, 15.92], [6.03, 0.06, 17.91], [7.49, 1.53, 17.94], [7.48, 4.49, 7.59], [5.99, 2.99, 7.41], [5.98, 2.99, 9.59], [7.48, 4.49, 9.57], [7.48, 4.49, 11.67], [5.99, 2.99, 11.7], [5.98, 2.99, 13.78], [7.48, 4.49, 13.74], [7.48, 4.52, 15.82], [5.98, 2.99, 15.83], [6.04, 2.99, 17.76], [7.49, 4.46, 17.94], [7.48, 7.48, 7.59], [5.99, 5.99, 7.41], [5.98, 5.98, 9.59], [7.48, 7.48, 9.57], [7.48, 7.48, 11.67], [5.99, 5.98, 11.7], [5.98, 5.99, 13.82], [7.48, 7.48, 13.79], [7.48, 7.48, 15.93], [5.97, 6.0, 15.92], [6.02, 5.93, 17.91], [7.5, 7.48, 18.14], [7.38, 5.26, 30.55], [5.14, 7.5, 30.99], [5.13, 7.5, 27.64], [7.38, 5.26, 27.45], [7.38, 5.21, 24.35], [5.16, 7.48, 24.24], [5.16, 7.49, 20.76], [7.38, 5.17, 21.17], [2.89, 5.26, 30.55], [0.65, 7.5, 30.99], [0.65, 7.5, 27.64], [2.89, 5.26, 27.45], [2.89, 5.25, 24.38], [0.63, 7.48, 24.22], [0.63, 7.48, 20.72], [2.9, 5.34, 21.2], [7.38, 0.77, 30.55], [5.14, 3.01, 30.99], [5.13, 3.01, 27.64], [7.38, 0.77, 27.45], [7.38, 0.77, 24.35], [5.11, 2.99, 24.16], [4.96, 3.0, 20.63], [7.38, 0.82, 21.17], [2.89, 0.77, 30.55], [0.65, 3.01, 30.99], [0.65, 3.01, 27.64], [2.89, 0.77, 27.45], [2.89, 0.73, 24.38], [0.67, 2.99, 24.14], [0.85, 3.0, 20.64], [2.9, 0.65, 21.2]], "relaxed_positions_A": [[1.5, 1.49, 7.59], [0.0, 8.98, 7.41], [8.98, 8.98, 9.59], [1.5, 1.49, 9.57], [1.49, 1.5, 11.67], [8.98, 8.98, 11.7], [0.0, 8.97, 13.81], [1.5, 1.49, 13.77], [1.54, 1.48, 15.86], [0.02, 8.98, 15.89], [8.95, 0.07, 17.86], [1.46, 1.54, 18.09], [1.5, 4.49, 7.59], [0.0, 2.99, 7.41], [8.98, 2.99, 9.59], [1.5, 4.49, 9.57], [1.49, 4.49, 11.67], [8.98, 2.99, 11.7], [8.98, 2.99, 13.77], [1.5, 4.49, 13.77], [1.54, 4.51, 15.86], [-0.01, 2.99, 15.82], [8.93, 2.99, 17.73], [1.46, 4.44, 18.09], [1.5, 7.48, 7.59], [0.0, 5.99, 7.41], [8.98, 5.98, 9.59], [1.5, 7.48, 9.57], [1.49, 7.48, 11.67], [8.98, 5.98, 11.7], [0.0, 5.99, 13.81], [1.5, 7.48, 13.8], [1.5, 7.48, 15.95], [0.02, 5.98, 15.89], [8.95, 5.91, 17.86], [1.46, 7.48, 18.21], [4.49, 1.49, 7.59], [2.99, 8.98, 7.41], [2.99, 8.98, 9.59], [4.49, 1.49, 9.57], [4.49, 1.5, 11.67], [2.99, 8.98, 11.7], [2.99, 8.98, 13.83], [4.49, 1.49, 13.77], [4.46, 1.49, 15.88], [3.0, 8.96, 15.97], [2.98, 0.08, 18.02], [4.52, 1.54, 18.12], [4.49, 4.49, 7.59], [2.99, 2.99, 7.41], [2.99, 2.99, 9.59], [4.49, 4.49, 9.57], [4.49, 4.49, 11.67], [2.99, 2.99, 11.7], [2.99, 2.99, 13.81], [4.49, 4.49, 13.77], [4.46, 4.49, 15.88], [2.99, 2.99, 15.9], [2.97, 2.99, 17.88], [4.52, 4.44, 18.12], [4.49, 7.48, 7.59], [2.99, 5.99, 7.41], [2.99, 5.98, 9.59], [4.49, 7.48, 9.57], [4.49, 7.48, 11.67], [2.99, 5.98, 11.7], [2.99, 5.99, 13.83], [4.48, 7.48, 13.8], [4.49, 7.48, 15.97], [3.0, 6.0, 15.97], [2.98, 5.91, 18.03], [4.53, 7.48, 18.25], [7.48, 1.49, 7.59], [5.99, 8.98, 7.41], [5.98, 8.98, 9.59], [7.48, 1.49, 9.57], [7.48, 1.5, 11.67], [5.99, 8.98, 11.7], [5.99, 8.97, 13.81], [7.48, 1.49, 13.73], [7.47, 1.44, 15.79], [5.97, 8.97, 15.91], [6.04, 0.07, 17.89], [7.49, 1.52, 17.92], [7.48, 4.49, 7.59], [5.99, 2.99, 7.41], [5.98, 2.99, 9.59], [7.48, 4.49, 9.57], [7.48, 4.49, 11.67], [5.99, 2.99, 11.7], [5.98, 2.99, 13.78], [7.48, 4.49, 13.73], [7.47, 4.55, 15.79], [6.0, 2.99, 15.83], [6.06, 2.99, 17.76], [7.49, 4.46, 17.92], [7.48, 7.48, 7.59], [5.99, 5.99, 7.41], [5.98, 5.98, 9.59], [7.48, 7.48, 9.57], [7.48, 7.48, 11.67], [5.99, 5.98, 11.7], [5.99, 5.99, 13.81], [7.48, 7.48, 13.77], [7.49, 7.48, 15.87], [5.97, 5.99, 15.91], [6.04, 5.92, 17.89], [7.5, 7.48, 18.1], [7.37, 5.25, 30.55], [5.12, 7.49, 30.99], [5.12, 7.49, 27.64], [7.37, 5.24, 27.45], [7.36, 5.23, 24.34], [5.13, 7.48, 24.2], [5.12, 7.48, 20.73], [7.35, 5.18, 21.11], [2.88, 5.25, 30.55], [0.63, 7.49, 30.99], [0.63, 7.49, 27.64], [2.88, 5.24, 27.45], [2.87, 5.25, 24.38], [0.62, 7.48, 24.17], [0.6, 7.48, 20.65], [2.87, 5.35, 21.17], [7.37, 0.76, 30.55], [5.12, 3.0, 30.99], [5.12, 3.0, 27.64], [7.37, 0.75, 27.45], [7.36, 0.76, 24.34], [5.11, 2.99, 24.13], [4.93, 2.99, 20.57], [7.35, 0.81, 21.11], [2.88, 0.76, 30.55], [0.63, 3.0, 30.99], [0.63, 3.0, 27.64], [2.88, 0.75, 27.45], [2.87, 0.74, 24.38], [0.64, 2.99, 24.11], [0.83, 2.99, 20.61], [2.87, 0.64, 21.17]], "largest_force_eV_per_A": 0.065}, "run_times": ["structure search with the learned potential PET-MAD and D3 (140 atoms): 183 s on 16 vCPUs (AMD EPYC).", "r²SCAN+rVV10 relaxation of a slab in our DFT code, 3 runs (32 to 140 atoms): 18 to 213 s each on 16 vCPUs (AMD EPYC).", "r²SCAN+rVV10 single point of a slab in our DFT code, 3 runs (32 to 140 atoms): 27 to 347 s each on 16 vCPUs (AMD EPYC)."]}